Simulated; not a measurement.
{"formula": "Sr7YbIr2O12", "space_group": "R32", "property": "relaxed structure and formation energy", "method": {"name": "r²SCAN", "program": "our DFT code", "known_error": "On oxides and halides in our tests, it missed measured formation enthalpies by 0.07 eV per atom and volumes by 1% on average. Its competing phases and elements may have used any of our builds. Put on one zero, their energies agreed within 0.13 meV per atom in nine of ten, but about one magnetic run in fifty ended in another state."}, "notes": ["A learned potential took the relaxation's first steps, and DFT finished it. No distortion of lower symmetry was looked for, except any that an order of spins or orbitals brings, so the crystal may be unstable against one.", "The values with spin–orbit coupling rest on a further run, with no atom moved and the spins started along c. All the others leave it out. In our tests on six compounds, our DFT code and VASP differed by 0.01 eV per atom on average in the coupling's effect on the formation energy.", "The hull is built from a list of measured and predicted phases of these elements, in the same method. Most of those were relaxed by a learned potential and then loosely by DFT, which in a few left the potential's cell as it was.", "In our tests the cohesive energies of 22 transition metals missed by 0.4 eV per atom on average, and a compound carries its elements' errors in proportion.", "The states at the Fermi level are averaged over about 0.1 eV.", "A label such as Sr1 counts that element's sites, in the structure's order.", "The formation energy is relative to fcc Sr (ferromagnetic in r²SCAN, unlike the real metal; the moments lower that metal by about 8 meV per Sr atom), fcc Yb, fcc Ir and O₂ molecules.", "Our list of phases has no other structure of this formula, so none was compared.", "r²SCAN binds trivalent Yb too weakly, by about 0.6 eV for each Yb atom beyond its usual error, and divalent YbCl₂ by 0.4, in our tests against measurement. It also puts Yb's filled 4f levels too high, which narrows the gap of a compound of divalent Yb or closes it.", "r²SCAN can give a metal moments that are too large, or that the real one lacks, and can choose the wrong order."], "caution": "Some of these results are doubtful; see the notes after them.", "structure": {"cell": {"a": 9.764, "c": 11.58}, "sites": [["Sr", "3a", 0, 0, 0], ["Sr", "9d", 0.3651, 0, 0], ["Sr", "9e", 0.6325, 0, 0.5], ["Yb", "3b", 0, 0, 0.5], ["Ir", "6c", 0, 0, 0.2561], ["O", "18f", 0.0246, 0.8445, 0.6358], ["O", "18f", 0.0247, 0.1827, 0.1523]], "relaxed_in": "r²SCAN", "before_relaxation": {"source": "a guess, made by putting other elements into another crystal's structure, and relaxing or resizing it with learned potentials", "space_group": "R32", "cell": {"a": 9.772, "c": 11.616}, "sites": [["Sr", "3a", 0, 0, 0], ["Sr", "9d", 0.3663, 0, 0], ["Sr", "9e", 0.631, 0, 0.5], ["Yb", "3b", 0, 0, 0.5], ["Ir", "6c", 0, 0, 0.2558], ["O", "18f", 0.0247, 0.8448, 0.6342], ["O", "18f", 0.0256, 0.1838, 0.1514]]}}, "values": {"formation_energy_eV_per_atom": -2.586, "energy_above_hull_meV_per_atom": 8, "cohesive_energy_eV_per_atom": 5.45, "band_gap_eV": 0.0, "states_at_fermi_level_per_eV_per_atom": 0.39, "unenhanced_sommerfeld_coefficient_mJ_per_K2_per_mol_of_atoms": 0.91, "density_g_per_cm3": 7.1, "volume_Å3_per_atom": 14.49, "magnetic_order": "ferromagnetic", "kind_of_order_is_decided_in_this_method": true, "net_moment_μB_per_formula_unit": 2.0, "formation_energy_with_spin_orbit_eV_per_atom": -2.601, "band_gap_with_spin_orbit_eV": 0.0, "states_at_fermi_level_with_spin_orbit_per_eV_per_atom": 0.38, "dimensions_of_bonding": 3, "is_polar": false, "nearest_neighbours_Å": {"Ir–O": 2.06, "Yb–O": 2.28, "Sr–O": 2.43}, "neighbours": {"Sr1": "6 O at 2.43 Å [distorted SrO₆ trigonal prism]", "Sr2 and Sr3": "8 O at 2.51 to 2.78 Å", "Yb": "6 O at 2.28 Å [distorted YbO₆ trigonal prism]", "Ir": "6 O (3 at 2.06 and 3 at 2.07 Å) [IrO₆ octahedron]", "O1": "1 Ir at 2.07 Å, 1 Yb at 2.28 Å and 4 Sr at 2.51 to 2.78 Å", "O2": "1 Ir at 2.06 Å and 5 Sr at 2.43 to 2.75 Å"}, "shortest_distances_of_other_pairs_Å": {"Yb–Ir": 2.82, "Sr–Ir": 2.97, "Sr–Sr": 3.56, "Sr–Yb": 3.59}, "lowest_mixture_of_other_formulas": [{"formula": "Sr4IrO6", "space_group": "R-3c", "share_of_atoms": 0.5, "formation_energy_eV_per_atom": -2.502, "structure_is_from": "the Materials Project"}, {"formula": "Sr3YbIrO6", "space_group": "R-3c", "share_of_atoms": 0.5, "formation_energy_eV_per_atom": -2.687, "structure_is_by_analogy": true}], "energy_above_that_mixture_meV_per_atom": 8}, "notes_on_the_results": {"notes": ["Through its 6 O, Sr1 shares faces with 2 Ir, edges with 9 Sr, and corners with 6 Sr (Sr–O–Sr 170°). Through its 8 O, Sr2 shares faces with 4 Sr and 2 Ir, edges with 5 Sr and 2 Yb, and corners with 6 Sr and 2 Ir. Through its 8 O, Sr3 shares faces with 4 Sr and 2 Ir, edges with 6 Sr and 1 Yb, and corners with 4 Sr, 2 Yb and 2 Ir. Through its 6 O, Yb shares faces with 2 Ir, edges with 9 Sr, and corners with 6 Sr. Through its 6 O, Ir shares faces with 7 Sr and 1 Yb, and corners with 6 Sr.", "The relaxed crystal is itself among the listed phases, one built by analogy with a form of Sr₇CaIr₂O₁₂.", "The Ir ions lie on a symmetry axis and, by a rough count from the net moment, may have their d level partly filled. Uniform strains that split it led to no clearly lower state, but no run started from a Jahn–Teller distortion that alternates from ion to ion. So r²SCAN could have missed a gap that needs such a distortion, or an order of the orbitals or charges.", "Its Fermi level lies about 0.5 eV below a gap of about 2.3 eV, with 2 holes between them for every 22 atoms.", "With an open 4f shell on Yb, the crystal may really have a gap: in our tests r²SCAN left none in NaYbS₂, to which HSE06 gave 2.2 eV."]}, "run_times": {"relaxation_and_ground_state": ["The learned potential PET-MAD, first guess at the structure, which DFT may not use (22 atoms): 10 s on 4 vCPUs (AMD EPYC).", "Our DFT code, r²SCAN single point, 5 runs (22 atoms): from 25 s (54 k-points, light settings) to 51 s (80 k-points, spin-polarised, light settings) on 4 vCPUs (Intel Xeon), summing to 3.4 min.", "Our DFT code, r²SCAN single point, 20 runs (spin-polarised): from 9 s (44 atoms, 3×3×3 k-mesh, light settings) to 6.6 min (44 atoms, 256 k-points) on 16 vCPUs, summing to 29 min.", "Our DFT code, r²SCAN relaxation, 4 runs (spin-polarised): from 66 s (22 atoms, 128 k-points, 6 steps) to 12 min (88 atoms, 36 k-points, 7 steps) on 16 vCPUs (Intel Xeon), summing to 21 min.", "Our DFT code, r²SCAN single point with band energies, 2 runs (22 atoms, 8×8×8 k-mesh, spin-polarised): 75 s (bands at 3 k-points) and 2.0 min (bands at 100 k-points) on 16 vCPUs (Intel Xeon).", "Our DFT code, r²SCAN single point with density of states (22 atoms, 54 k-points, 432-point k-mesh for the density of states, spin-polarised): 39 s on 16 vCPUs (Intel Xeon).", "Our DFT code, r²SCAN+SOC single point with density of states (22 atoms, 54 k-points, 432-point k-mesh for the density of states): 1.9 min on 16 vCPUs (Intel Xeon).", "Together these used 15 vCPU-hours."]}}